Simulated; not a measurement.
{"formula": "AlGeO3", "space_group": "P-31m", "property": "doping limits", "method": {"name": "r²SCAN supercells of the charged native defects, at one k-point, corrected for their size, and set against HSE06's band edges", "program": "VASP 6.6.1, with our DFT code for the band edges and the permittivity, and pydefect 0.10.1 for the correction", "known_error": "Where two crystals' limits differed by 0.75 eV or more, the one with the lower value had reached the higher measured carrier density in 26 of 26 p-type pairs, mostly against three oxides, and 36 of 47 n-type ones, and in wide gaps the limits can be too hopeful by 0.7 eV or more."}, "notes": ["A limit is the Fermi level at which the first of these native defects costs nothing, and says nothing of whether a dopant dissolves or is shallow.", "The remaining notes are on the crystal's structure and ground state.", "The gap in r²SCAN is typically 20 to 30% too narrow, by our tests."], "caution": "Some of these results are doubtful; see the notes after them.", "values": {"host_band_gap_eV": 5.04, "p_type_limit_above_valence_band_eV": 2.01, "n_type_limit_below_conduction_band_eV": 0.89, "growth_for_these_limits": "the only one that competing phases leave"}, "structure": {"cell": {"a": 4.822, "c": 5.785}, "sites": [["Al", "2c", "1/3", "2/3", 0], ["Ge", "2e", 0, 0, 0.2916], ["O", "6k", 0.3446, 0, 0.1798]], "relaxed_in": "r²SCAN", "starting_structure": "a calculated one from the Open Quantum Materials Database"}, "ground_state": {"method": "r²SCAN", "program": "our DFT code", "energy_above_hull_meV_per_atom": 19, "magnetic_order": "none"}, "notes_on_the_results": {"notes": ["The limits are from vacancies of Al, Ge and O; the vacancy of a whole Ge₂ group; interstitial Al, Ge and O; the antisites Al on Ge, Al on O, Ge on Al, Ge on O, O on Al and O on Ge. Net charges are in brackets, with any spin. The elements' usual charges are no guide here, so each is taken with its electrons paired at growing charges of both signs, up to one that is too great for it, and beyond 4 only as far as its ions' full charges lead. Unpaired electrons are tried where one of those states has a level for them. A listed state needn't be the defect's stable one anywhere in the gap, and at a high charge may include carriers that the host traps beside it. A defect that rebuilds its bonds in a way that wasn't calculated may cost less, which would make a limit too hopeful. No group was calculated as an interstitial. The supercell has 80 atoms, and its images lie 9.6 Å apart. There, at one mean-value k-point, away from Γ, VASP relaxed 197 defect structures with PBEsol, and then, with r²SCAN, each defect's best at each charge that it held. A relaxation stops, often at its first step in the second functional, once it is predicted to gain under 4 meV more in the first or 8 meV in the second, and that gain is counted. One that runs out of steps may have up to 50 meV left. The size correction (after Kumagai and Oba) uses a static permittivity of 6.8 to 9.9 by axis.", "Aligned by the mean electrostatic potential, HSE06's valence-band top lies 0.61 eV below r²SCAN's, and its conduction-band bottom 0.30 eV above r²SCAN's, whose gap is 4.13 eV with the supercell's settings. The chemical potentials are bounded by the crystal's competing phases, calculated in our DFT code with r²SCAN at 0 K, and by O₂ at 1000 K and 1 bar, with free energies from CODATA and the NIST-JANAF tables. Any lower form of its own formula is ignored. These energies put the crystal 19 meV per atom above its competing phases of other formulas, which is within the functional's error, so it is taken as level with them, which narrows the chemical potentials' range or fixes them.", "p-type limit: 2.01 eV, counted from the valence-band top into the gap. With the Fermi level there, Ge on Al (+) costs nothing. This is with chemical potentials, counted from the elements at 0 K, of −4.23 eV for Al, 0.00 eV for Ge and −2.73 eV for O, in equilibrium with elemental Ge, solid GeO₂ from the Materials Project and solid Al₂GeO₅ (structure by analogy). The limit depends on how stable solid Al₂GeO₅ really is, for which only a predicted structure was used.", "In that growth, with the Fermi level at the valence-band top, the formation energies, in the order in which the donors would pin it, are −2.01 eV for Ge on Al (+), −1.99 eV for interstitial Ge (2+), −2.34 eV for interstitial Al (3+), −2.77 eV for interstitial Ge (4+), −2.65 eV for Ge on O (4+), −1.69 eV for interstitial Ge (3+, spin 1/2), −1.12 eV for the O vacancy (2+), −0.89 eV for Ge on O (3+, spin 1/2), −1.47 eV for Al on O (5+), −1.13 eV for Al on O (4+, spin 1/2), −1.39 eV for Ge on O (5+, spin 1/2), −0.54 eV for Ge on O (2+), −1.21 eV for Ge on O (6+), −0.52 eV for Al on O (3+), 0.99 eV for interstitial Al (2+, spin 1/2), 2.10 eV for Al on O (2+, spin 1/2), 1.09 eV for interstitial Ge (+, spin 1/2), 2.23 eV for interstitial O (2+), 1.14 eV for the O vacancy (+, spin 1/2), 2.31 eV for Al on Ge (2+, spin 1/2), 4.37 eV for Al on Ge (3+), 2.07 eV for Al on Ge (+), 2.63 eV for Ge on O (+, spin 1/2), 3.74 eV for interstitial O (+, spin 1/2), 3.85 eV for interstitial Al (+), 13.55 eV for the Al vacancy (3+), 10.17 eV for O on Ge (2+), 5.17 eV for Al on O (+), 11.00 eV for the Ge vacancy (2+), 23.65 eV for the Ge₂ vacancy (4+), 13.65 eV for O on Al (2+, spin 1/2), 7.69 eV for the Ge vacancy (+, spin 3/2), 10.02 eV for O on Ge (+, spin 1/2), 22.91 eV for the Ge₂ vacancy (2+), 12.03 eV for the Al vacancy (+) and 12.63 eV for O on Al (+). Where a defect costs more at a greater charge, by these energies it never takes that charge with the Fermi level in the gap. Ge on Al (+) has 6 O at 1.89 Å, where Al had 6 O at 1.89 Å.", "n-type limit: 0.89 eV, counted from the conduction-band bottom into the gap. With the Fermi level there, Al on Ge (−) costs nothing. This is in the same growth. The limit depends on how stable solid Al₂GeO₅ really is, for which only a predicted structure was used.", "In that growth, with the Fermi level at the conduction-band bottom, the formation energies, in the order in which the acceptors would pin it, are −0.89 eV for Al on Ge (−), −2.18 eV for the Ge vacancy (4−), −0.58 eV for the Al vacancy (3−), −0.41 eV for the Ge vacancy (3−, spin 1/2), 0.80 eV for Al on Ge (3−), 0.71 eV for interstitial O (2−), 1.81 eV for O on Al (5−), 1.23 eV for Ge on Al (3−), 1.78 eV for O on Al (4−, spin 1/2), 1.12 eV for Ge on Al (2−, spin 1/2), 1.36 eV for the Ge vacancy (2−, spin 1), 2.23 eV for interstitial Ge (3−, spin 1/2), 4.61 eV for the Ge₂ vacancy (6−), 3.93 eV for O on Ge (5−, spin 1/2), 3.29 eV for O on Ge (4−), 6.74 eV for the Ge₂ vacancy (8−), 6.11 eV for the Ge₂ vacancy (7−, spin 1/2), 3.99 eV for interstitial Ge (4−), 1.04 eV for Ge on Al (−), 2.11 eV for interstitial Ge (2−), 2.13 eV for the Al vacancy (2−, spin 1/2), 3.30 eV for O on Al (3−), 5.54 eV for the Ge₂ vacancy (5−, spin 1/2), 3.98 eV for O on Ge (3−, spin 1/2), 1.61 eV for interstitial O (−, spin 1/2), 6.85 eV for the Ge₂ vacancy (4−, spin 1), 4.62 eV for Ge on O (2−), 5.32 eV for O on Al (2−, spin 1/2), 5.35 eV for O on Ge (2−), 2.88 eV for interstitial Ge (−, spin 1/2), 4.36 eV for the Ge vacancy (−, spin 1/2), 4.59 eV for Ge on O (−, spin 1/2), 10.63 eV for the Ge₂ vacancy (2−, spin 2), 5.51 eV for the Al vacancy (−, spin 1), 6.59 eV for interstitial Al (−), 7.63 eV for Al on O (−), 7.66 eV for O on Ge (−, spin 1/2) and 9.20 eV for O on Al (−). Where a defect costs more at a greater charge, by these energies it never takes that charge with the Fermi level in the gap. For the Ge₂ vacancy (−), the Ge₂ vacancy (3−), interstitial Al (3−), a lower form of interstitial Ge (4−) and Al on O (3−) there is only a rough estimate from PBEsol, by which each would pin the Fermi level later. Al on Ge (−) has 3 O at 1.75 Å, where Ge had 3 O at 1.78 Å.", "HSE06 often falls short in a gap this wide. DD-RSH-CAM, a hybrid whose exact exchange follows the crystal's screening in r²SCAN, puts the band edges 6.9 eV apart, by our DFT code and without spin–orbit coupling. In oxides that is often 0.5 eV or more too wide. With its edges in place of HSE06's, the same defects would give a p-type limit of 3.13 eV and an n-type limit of 1.60 eV. In our tests on four oxides and nitrides, published n-type limits lay within about 0.2 eV of DD-RSH-CAM's, and three p-type ones between the two hybrids'.", "The Al vacancy (2+), the Al vacancy (4+), the Ge vacancy (4+), the Ge vacancy (3+), the O vacancy (4+), the O vacancy (3+), the Ge₂ vacancy (3+), the Ge₂ vacancy (+), the Ge₂ vacancy (5+), interstitial O (4+), interstitial O (3+), Al on Ge (4+), Ge on Al (3+), Ge on Al (2+), O on Al (3+), O on Ge (4+) and O on Ge (3+) are left out, since each doesn't hold that charge here, and takes electrons from the valence band or from distant atoms. The O vacancy (2−), the O vacancy (−), interstitial O (4−), interstitial O (3−), Al on Ge (2−), Ge on O (4−), Ge on O (3−) and O on Ge (6−) are left out, since each doesn't hold that charge here, and gives electrons to the conduction band or to distant atoms. Whether a defect holds a charge was tested only in PBEsol or r²SCAN, so a state that is left out might be held with the Fermi level between r²SCAN's band edge and HSE06's. One of the runs for the Ge₂ vacancy (4−, spin 1) gave no usable energy, so a cheaper form may have been missed. A hole or an electron in a wide orbital that is made of a band's own states is taken to move with that band's edge from r²SCAN to HSE06. The formation energies above include that change, which is 2.44 eV for the Al vacancy (+), 3.66 eV for the Al vacancy (3+), 1.22 eV for the Ge vacancy (2+), 2.44 eV for the Ge₂ vacancy (2+), 2.44 eV for the Ge₂ vacancy (4+), 1.22 eV for Al on Ge (3+) and 1.22 eV for O on Al (2+, spin 1/2)."]}, "run_times": {"this_property": ["Our DFT code, r²SCAN single point (10 atoms, 81 k-points): 8 s on 4 vCPUs (AMD EPYC 7R43).", "Our DFT code, HSE06 single point with band energies (10 atoms, 4×4×4 k-mesh, bands at 1 k-point): 8 s on 16 vCPUs (AMD EPYC).", "Our DFT code, r²SCAN single point with band energies (10 atoms, 180 k-points, bands at 4 k-points): 6 s on 4 vCPUs (Intel Xeon 6975P-C).", "Our DFT code, r²SCAN DFPT Γ-point phonons, permittivity and Born charges with their ground state (10 atoms, 81 k-points, further k-points of its own for the field's response): 22 s on 4 vCPUs (AMD EPYC 9R45).", "pydefect, finite-size charge corrections, 277 runs: 1 to 3 s each on 4 vCPUs (AMD EPYC), summing to 9.7 min.", "Our DFT code, r²SCAN DFPT permittivity and Born charges with their ground state (10 atoms, 81 k-points, further k-points of its own for the field's response): 15 s on 4 vCPUs (Intel Xeon 6975P-C).", "Our DFT code, RPA@r²SCAN dielectric matrix at one q-point with its ground state (10 atoms, 3 k-points, 1,045 empty bands, 150 eV screening cutoff): 12 s on 16 vCPUs (AMD EPYC).", "Our DFT code, DD-RSH-CAM single point (10 atoms, 4×4×4 k-mesh): 7 s on 16 vCPUs (AMD EPYC).", "Our DFT code, DD-RSH-CAM's screened stand-in single point with band energies (10 atoms, 4×4×4 k-mesh, bands at 1 k-point): 15 s on 16 vCPUs (AMD EPYC).", "Its runs, timed or not, include those on the perfect crystal, and any on an element, but not those behind its hull of competing phases."]}}